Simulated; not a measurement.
{"material": "amorphous Ta₅₉Nb₄₁ oxide", "family": "amorphous high-κ oxides", "design": {"base": "Ta", "second": "Nb", "second_percent": 41, "third": null, "third_percent": 0, "fourth": null, "fourth_percent": 0, "nitrogen": 0}, "nominal_atomic_percent": {"Nb": 11.71, "O": 71.43, "Ta": 16.86}, "method": "One cell of this glass, which learned potentials quenched from the melt and DFT then relaxed. One cell's values scatter about the glass's. Springs kept the hot anions from pairing. So fast a quench leaves more disorder than a real glass has, and the composition may really crystallise or unmix. VASP then calculated the cells in r²SCAN+rVV10 at one k-point, without spin. A cell counts as relaxed if no force is over 0.15 eV/Å. A learned potential proposes how the ions follow a strain or a field, and directions in which it slides are pinned. That can leave one cell's modulus a fifth too high. The moduli are Voigt's averages, an upper bound. Neighbours are counted within 1.32 times the cation's usual distance to its three nearest anions, and their means are over the cations. The mean bond length averages each kind of bond's median. The formation energy is from the elements' crystals and molecules, whose runs had their own cutoff and k-meshes, with no correction. The electrons' responses are plain r²SCAN's. The spectrum is of independent electrons on a finer mesh, with the empty bands raised by HSE06's shift. Tauc's line is fitted where α is 30,000 to 200,000 per cm, and no gap is given where it ends well below the cells' lowest transitions. The index is at 633 nm, from ε∞ in a finite field, with that spectrum's dispersion.", "check_against_measurements": {"summary": "Against measurements on dense films and bulk glasses of oxides and oxynitrides, this method's mean error, and its root-mean-square error in a change, were: density 1% low and 5% (45 cases); Young's modulus 18% low and 21% (29 cases); index 1% high and 3% (34 cases); dielectric constant κ 3% low and 37% (76 cases); Tauc gap 13% low and 23% (31 cases, and 1 with no value). Over amorphous materials of all sorts, they were 1% high and 2% for 50 bond lengths, and 1% high and 13% for 53 coordination numbers. No formation energy or thermal conductivity was compared.", "properties": {"density": {"bar": "met", "least_change_taken_as_resolved": "12%"}, "Young's modulus": {"bar": "missed, with an error in a change of 21% (23% among films), against a bar of 11% and 64% for predicting no change", "least_change_taken_as_resolved": "26%"}, "refractive index": {"bar": "missed, with an error in a change of 4.1% among films, against a bar of 3.5% and 19% for predicting no change", "least_change_taken_as_resolved": "7%"}, "dielectric constant κ": {"bar": "missed, with an error in a change of 37% (45% among films), against a bar of 15% and 90% for predicting no change", "least_change_taken_as_resolved": "57%"}, "Tauc gap": {"bar": "missed, with an error in a change of 23%, against a bar of 9% and 39% for predicting no change", "least_change_taken_as_resolved": "26%"}, "mean bond length": {"bar": "missed, with an error in a change of 2.7% among films, against a bar of 2% and 22% for predicting no change", "least_change_taken_as_resolved": "4%"}, "mean coordination number": {"bar": "missed, with an error in a change of 13% (15% among films), against a bar of 10% and 69% for predicting no change", "least_change_taken_as_resolved": "17%"}}}, "atoms_in_the_cell": {"Nb": 11, "O": 70, "Ta": 17}, "density_g_per_cm3": 6.322, "youngs_modulus_gpa": 74.913, "mean_coordination": 5.571, "mean_bond_length_angstrom": 1.967, "formation_energy_ev_per_atom": -2.949, "static_dielectric_constant": 23.049, "refractive_index": 2.172, "tauc_gap_ev": 4.311, "bulk_modulus_gpa": 46.88, "shear_modulus_gpa": 30.362, "electronic_dielectric_constant": 4.491, "hse06_gap_between_levels_at_gamma_ev": 4.254, "failures": [], "structure_from_the_learned_potential": {"cubic_cell_side_angstrom": 11.216, "positions_angstrom": {"Nb": [[1.488, 10.052, 5.123], [8.17, 10.136, 8.835], [1.81, 9.475, 8.818], [4.643, 9.723, 10.487], [1.112, 4.604, 8.184], [9.039, 3.465, 10.942], [6.777, 7.249, 1.226], [4.1, 5.053, 2.821], [9.654, 5.617, 3.249], [6.957, 5.197, 5.365], [7.32, 6.506, 8.994]], "O": [[6.124, 4.744, 3.843], [9.791, 10.988, 7.891], [1.764, 9.235, 6.922], [7.473, 4.132, 0.707], [11.142, 5.622, 4.819], [4.548, 3.686, 1.525], [5.567, 8.27, 0.141], [2.647, 5.696, 1.661], [4.717, 0.287, 9.756], [8.023, 3.715, 5.8], [8.364, 6.285, 2.148], [2.804, 11.085, 4.411], [7.308, 1.76, 3.439], [0.008, 1.127, 10.653], [8.101, 7.159, 11.001], [7.632, 9.28, 6.95], [1.265, 11.212, 8.716], [9.18, 9.999, 4.89], [10.061, 7.796, 6.479], [5.257, 4.924, 6.415], [11.047, 1.895, 2.273], [6.632, 8.346, 2.706], [4.426, 8.721, 5.869], [7.677, 0.804, 5.924], [4.333, 2.518, 7.793], [1.838, 3.416, 0.784], [1.339, 8.118, 4.688], [2.226, 0.567, 1.523], [4.898, 0.989, 3.11], [7.799, 5.546, 7.4], [5.642, 2.697, 10.245], [3.49, 4.069, 4.269], [9.855, 1.528, 4.431], [0.287, 11.215, 5.874], [7.438, 0.567, 9.104], [8.819, 7.811, 8.885], [10.174, 8.745, 1.155], [3.939, 9.17, 8.5], [6.365, 9.495, 9.279], [1.64, 5.064, 9.914], [10.527, 4.658, 7.82], [4.666, 10.615, 0.946], [9.427, 2.451, 9.355], [10.698, 3.962, 0.258], [7.076, 2.783, 8.012], [0.934, 2.642, 8.512], [9.153, 9.891, 10.358], [8.748, 1.948, 0.793], [0.255, 8.653, 9.405], [4.396, 6.717, 3.764], [11.085, 6.597, 10.983], [5.502, 11.146, 7.254], [5.019, 2.092, 5.414], [3.877, 9.205, 3.031], [0.464, 10.138, 3.366], [1.409, 6.379, 7.351], [9.929, 2.128, 7.063], [2.756, 9.405, 10.559], [2.342, 4.027, 6.794], [5.922, 5.607, 10.068], [0.023, 5.689, 2.182], [6.7, 7.476, 5.255], [9.044, 11.106, 2.416], [5.559, 5.893, 1.47], [6.058, 7.373, 7.998], [6.069, 10.214, 4.498], [8.628, 6.142, 4.914], [8.425, 4.697, 9.519], [9.248, 3.825, 3.013], [9.59, 7.948, 3.737]], "Ta": [[4.05, 3.562, 6.17], [8.521, 8.218, 5.455], [1.06, 5.256, 0.647], [5.676, 1.477, 8.641], [5.744, 4.182, 0.111], [3.69, 11.026, 2.503], [9.039, 1.857, 2.707], [9.945, 8.028, 10.552], [8.653, 3.686, 7.705], [5.476, 9.232, 7.361], [5.196, 8.391, 4.125], [10.952, 1.272, 8.734], [0.97, 1.8, 0.904], [10.021, 9.586, 2.827], [6.207, 0.855, 4.678], [9.546, 0.537, 5.933], [0.455, 6.987, 5.869]]}}, "structure_relaxed_by_dft": {"cubic_cell_side_angstrom": 11.108, "positions_angstrom": {"Nb": [[1.73, 9.779, 4.971], [8.036, 10.068, 8.817], [1.829, 9.302, 8.679], [4.588, 9.68, 10.451], [1.12, 4.59, 8.202], [8.969, 3.387, 10.858], [6.704, 7.164, 1.291], [4.075, 4.933, 2.817], [9.61, 5.592, 3.268], [6.855, 4.806, 5.35], [7.244, 6.37, 8.9]], "O": [[5.999, 4.59, 3.761], [9.722, 10.883, 7.885], [1.525, 8.925, 6.847], [7.359, 3.993, 0.71], [10.733, 5.579, 4.985], [4.443, 3.614, 1.476], [5.543, 8.232, 0.22], [2.61, 5.627, 1.715], [4.592, 0.291, 9.62], [8.236, 3.593, 5.659], [8.282, 6.252, 2.163], [2.777, 0.082, 4.417], [7.365, 1.69, 3.249], [0.095, 0.957, 10.584], [7.974, 7.04, 10.905], [7.698, 9.306, 6.994], [1.374, 11.079, 8.468], [8.991, 9.867, 4.655], [9.844, 7.846, 6.477], [5.143, 4.993, 6.389], [0.036, 1.996, 2.296], [6.504, 8.214, 2.838], [3.991, 8.934, 5.703], [7.656, 0.674, 5.722], [4.146, 2.339, 7.551], [1.944, 3.362, 0.626], [1.417, 7.832, 4.604], [2.388, 0.597, 1.561], [4.74, 1.533, 3.166], [7.674, 5.334, 7.296], [5.492, 2.72, 9.997], [3.376, 3.912, 4.235], [9.864, 1.511, 4.455], [0.244, 10.726, 5.645], [7.297, 0.587, 9.131], [8.76, 7.608, 8.789], [10.035, 8.487, 1.197], [3.861, 8.993, 8.346], [6.226, 9.38, 9.139], [1.804, 5.133, 9.86], [10.403, 4.587, 7.886], [4.778, 10.59, 1.039], [9.373, 2.368, 9.272], [10.666, 3.874, 0.248], [7.023, 2.662, 7.817], [1.003, 2.653, 8.566], [9.028, 9.733, 10.326], [8.765, 1.867, 0.776], [0.266, 8.591, 9.413], [4.32, 6.628, 3.776], [10.955, 6.427, 10.853], [5.48, 11.007, 7.083], [5.526, 2.538, 5.44], [3.468, 9.162, 3.019], [0.672, 9.838, 3.234], [1.262, 6.37, 7.38], [9.989, 2.03, 6.989], [2.748, 9.322, 10.493], [2.317, 4.127, 6.786], [5.793, 5.585, 9.964], [0.013, 5.616, 2.206], [6.307, 8.226, 5.456], [9.279, 10.998, 2.331], [5.467, 5.808, 1.458], [6.038, 7.28, 7.865], [5.512, 10.426, 3.961], [7.977, 6.288, 4.86], [8.265, 4.563, 9.438], [9.184, 3.793, 2.985], [9.631, 7.74, 3.835]], "Ta": [[3.983, 3.593, 6.086], [8.322, 8.204, 5.399], [1.095, 5.165, 0.619], [5.573, 1.451, 8.46], [5.645, 4.128, 0.074], [3.873, 11.1, 2.638], [9.188, 1.825, 2.687], [9.834, 7.886, 10.455], [8.661, 3.56, 7.629], [5.413, 9.087, 7.157], [4.877, 8.401, 4.022], [10.959, 1.2, 8.69], [1.11, 1.741, 0.875], [10.057, 9.388, 2.839], [6.182, 1.042, 4.504], [9.538, 0.412, 5.895], [0.348, 7.018, 5.898]]}}, "run_times": ["melt and quench on the learned potential PET-MAD-S 1.6, 6 runs (98 atoms): 3,886 to 10,199 s each on 4 vCPUs (AMD EPYC, Intel Xeon).", "r²SCAN+rVV10 relaxation in VASP, 6 runs (98 atoms): 433 to 1,427 s each on 16 vCPUs (AMD EPYC, Intel Xeon).", "r²SCAN response to a field in VASP, 4 runs (98 atoms): 1,511 to 2,374 s each on 16 vCPUs (AMD EPYC, Intel Xeon).", "r²SCAN+rVV10 force constants in VASP, 4 runs (98 atoms): 533 to 854 s each on 16 vCPUs (AMD EPYC, Intel Xeon).", "r²SCAN+rVV10 elastic constants in VASP, 6 runs (98 atoms): 899 to 1,045 s each on 16 vCPUs (AMD EPYC, Intel Xeon).", "HSE06 levels in VASP, 4 runs (98 atoms): 208 to 426 s each on 16 vCPUs (AMD EPYC, Intel Xeon).", "r²SCAN optical spectrum in VASP, 4 runs (98 atoms): 503 to 952 s each on 16 vCPUs (AMD EPYC, Intel Xeon).", "r²SCAN response to a field in VASP (again, by damped steps, as the Born charges had missed their sum rule), 2 runs (98 atoms): 3,010 to 3,708 s each on 16 vCPUs (Intel Xeon)."]}